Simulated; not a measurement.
{"formula": "YAg4Al2", "space_group": "I4/mmm", "property": "relaxed structure and formation energy", "method": {"name": "r²SCAN", "program": "dft", "known_error": "On alloys and other crystals with few anions or none in our tests, it missed measured formation enthalpies by 0.05 eV per atom and volumes by 1.5% on average. Its competing phases and elements may have used any of our builds. Put on one zero, their energies agreed within 0.13 meV per atom in nine of ten, but about one magnetic run in fifty ended in another state."}, "notes": ["A learned potential took the relaxation's first steps, and DFT finished it. No distortion of lower symmetry was looked for, except any that an order of spins or orbitals brings, so the crystal may be unstable against one.", "The hull is built from a list of measured and predicted phases of these elements, in the same method. Most of those were relaxed by a learned potential and then loosely by DFT, which in a few left the potential's cell as it was.", "In our tests the cohesive energies of 22 transition metals missed by 0.4 eV per atom on average, and a compound carries its elements' errors in proportion.", "The states at the Fermi level are averaged over about 0.1 eV.", "The formation energy is relative to hcp Y (ferromagnetic in r²SCAN, unlike the real metal; the moments lower that metal by about 40 meV per Y atom), fcc Ag and fcc Al.", "Our list of phases has no other structure of this formula, so none was compared."], "structure": {"cell": {"a": 6.905, "c": 5.363}, "sites": [["Y", "2a", 0, 0, 0], ["Ag", "8h", 0.3023, 0.3023, 0], ["Al", "4d", 0, 0.5, 0.25]], "relaxed_in": "r²SCAN", "before_relaxation": {"source": "a calculated one from the Alexandria database", "space_group": "I4/mmm", "cell": {"a": 6.978, "c": 5.402}, "sites": [["Y", "2a", 0, 0, 0], ["Ag", "8h", 0.3019, 0.3019, 0], ["Al", "4d", 0, 0.5, 0.25]]}}, "values": {"formation_energy_eV_per_atom": -0.252, "energy_above_hull_meV_per_atom": 38, "cohesive_energy_eV_per_atom": 3.51, "band_gap_eV": 0.0, "states_at_fermi_level_per_eV_per_atom": 0.38, "unenhanced_sommerfeld_coefficient_mJ_per_K2_per_mol_of_atoms": 0.89, "density_g_per_cm3": 7.46, "volume_Å3_per_atom": 18.27, "magnetic_order": "none", "dimensions_of_bonding": 3, "is_polar": false, "nearest_neighbours_Å": {"Al–Al": 2.68, "Ag–Ag": 2.73, "Y–Ag": 2.95}, "neighbours": {"Y": "12 Ag (4 at 2.95 and 8 at 3.30 Å)", "Ag": "4 Ag (2 at 2.73 and 2 at 2.87 Å), 4 Al at 2.83 Å and 3 Y (1 at 2.95 and 2 at 3.30 Å)", "Al": "2 Al at 2.68 Å and 8 Ag at 2.83 Å"}, "shortest_distances_of_other_pairs_Å": {"Y–Al": 3.7}, "lowest_mixture_of_other_formulas": [{"formula": "Y2Ag4Al3", "space_group": "C2/m", "share_of_atoms": 0.514, "formation_energy_eV_per_atom": -0.415, "structure_is_from": "our own calculations"}, {"formula": "YAg8Al4", "space_group": "I4/mmm", "share_of_atoms": 0.371, "formation_energy_eV_per_atom": -0.208, "structure_is_from": "OQMD"}, {"formula": "Ag", "share_of_atoms": 0.114}], "energy_above_that_mixture_meV_per_atom": 38}, "notes_on_the_results": {"notes": ["The relaxed crystal is itself among the listed phases, one from Alexandria.", "No lower state came from starting with parallel or opposed spins."]}, "run_times": {"relaxation_and_ground_state": ["The learned potential PET-MAD, first guess at the structure, which DFT may not use (7 atoms): 10 s on 4 vCPUs (AMD EPYC).", "r²SCAN single point, 8 runs: from 4 s (7 atoms, 256 k-points, light settings) to 28 s (14 atoms, 128 k-points, spin-polarised, light settings) on 4 vCPUs, summing to 88 s.", "r²SCAN single point (14 atoms, 128 k-points, spin-polarised, light settings): 10 s on 16 vCPUs (AMD EPYC).", "r²SCAN relaxation (7 atoms, 7×7×7 k-mesh, 5 steps): 5 s on 4 vCPUs (AMD EPYC 9R45).", "r²SCAN single point with band energies (7 atoms, 320 k-points, bands at 163 k-points): 19 s on 4 vCPUs (Intel Xeon 6975P-C).", "Together these used 11 vCPU-minutes."]}}